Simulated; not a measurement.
{"material": "amorphous La₃₆Ti₃₅Al₂₉ oxide", "family": "amorphous high-κ oxides", "design": {"base": "Al", "second": "Ti", "second_percent": 35, "third": "La", "third_percent": 36, "fourth": null, "fourth_percent": 0, "nitrogen": 0}, "nominal_atomic_percent": {"Al": 10.84, "La": 13.46, "O": 62.62, "Ti": 13.08}, "method": "One cell of this glass, which learned potentials quenched from the melt and DFT then relaxed. One cell's values scatter about the glass's. Springs kept the hot anions from pairing. So fast a quench leaves more disorder than a real glass has, and the composition may really crystallise or unmix. VASP then calculated the cells in r²SCAN+rVV10 at one k-point, without spin. A cell counts as relaxed if no force is over 0.15 eV/Å. A learned potential proposes how the ions follow a strain or a field, and directions in which it slides are pinned. That can leave one cell's modulus a fifth too high. The moduli are Voigt's averages, an upper bound. Neighbours are counted within 1.32 times the cation's usual distance to its three nearest anions, and their means are over the cations. The mean bond length averages each kind of bond's median. The formation energy is from the elements' crystals and molecules, whose runs had their own cutoff and k-meshes, with no correction. The electrons' responses are plain r²SCAN's. The spectrum is of independent electrons on a finer mesh, with the empty bands raised by HSE06's shift. Tauc's line is fitted where α is 30,000 to 200,000 per cm, and no gap is given where it ends well below the cells' lowest transitions. The index is at 633 nm, from ε∞ in a finite field, with that spectrum's dispersion.", "check_against_measurements": {"summary": "Against measurements on dense films and bulk glasses of oxides and oxynitrides, this method's mean error, and its root-mean-square error in a change, were: density 1% low and 5% (45 cases); Young's modulus 18% low and 21% (29 cases); index 1% high and 3% (34 cases); dielectric constant κ 3% low and 37% (76 cases); Tauc gap 13% low and 23% (31 cases, and 1 with no value). Over amorphous materials of all sorts, they were 1% high and 2% for 50 bond lengths, and 1% high and 13% for 53 coordination numbers. No formation energy or thermal conductivity was compared.", "properties": {"density": {"bar": "met", "least_change_taken_as_resolved": "12%"}, "Young's modulus": {"bar": "missed, with an error in a change of 21% (23% among films), against a bar of 11% and 64% for predicting no change", "least_change_taken_as_resolved": "26%"}, "refractive index": {"bar": "missed, with an error in a change of 4.1% among films, against a bar of 3.5% and 19% for predicting no change", "least_change_taken_as_resolved": "7%"}, "dielectric constant κ": {"bar": "missed, with an error in a change of 37% (45% among films), against a bar of 15% and 90% for predicting no change", "least_change_taken_as_resolved": "57%"}, "Tauc gap": {"bar": "missed, with an error in a change of 23%, against a bar of 9% and 39% for predicting no change", "least_change_taken_as_resolved": "26%"}, "mean bond length": {"bar": "missed, with an error in a change of 2.7% among films, against a bar of 2% and 22% for predicting no change", "least_change_taken_as_resolved": "4%"}, "mean coordination number": {"bar": "missed, with an error in a change of 13% (15% among films), against a bar of 10% and 69% for predicting no change", "least_change_taken_as_resolved": "17%"}}}, "known_limit": "In the comparison with measurements, five of nine films with much La or Zr had a calculated κ of 1.6 to 1.8 times the measured one, though two of LaLuO₃ had a third too little. So a rise in κ that comes from adding either may not be real.", "atoms_in_the_cell": {"Al": 10, "La": 14, "O": 62, "Ti": 13}, "density_g_per_cm3": 4.704, "youngs_modulus_gpa": 93.282, "mean_coordination": 5.676, "mean_bond_length_angstrom": 2.169, "formation_energy_ev_per_atom": -3.498, "static_dielectric_constant": 16.705, "refractive_index": 2.016, "tauc_gap_ev": 4.477, "bulk_modulus_gpa": 87.594, "shear_modulus_gpa": 35.267, "electronic_dielectric_constant": 3.923, "hse06_gap_between_levels_at_gamma_ev": 4.732, "failures": [], "structure_from_the_learned_potential": {"cubic_cell_side_angstrom": 11.078, "positions_angstrom": {"Al": [[1.185, 10.738, 2.787], [3.129, 8.274, 3.139], [6.829, 10.897, 0.143], [7.945, 8.282, 1.042], [2.326, 2.501, 3.078], [9.074, 10.104, 5.94], [1.411, 4.73, 7.693], [0.951, 10.521, 5.971], [6.568, 2.546, 0.721], [4.875, 2.847, 3.303]], "La": [[10.508, 8.164, 3.513], [9.47, 6.11, 6.527], [3.426, 2.348, 6.298], [10.058, 1.766, 1.352], [6.611, 7.716, 4.366], [4.885, 10.8, 2.652], [3.341, 3.458, 10.42], [6.836, 8.576, 8.766], [10.513, 2.177, 5.7], [2.86, 7.186, 10.425], [6.817, 5.31, 10.405], [8.454, 4.803, 2.972], [0.753, 1.103, 8.854], [7.478, 1.786, 8.566]], "O": [[6.204, 0.317, 4.599], [7.424, 3.993, 1.161], [4.731, 8.698, 3.701], [3.541, 3.427, 2.066], [0.233, 7.126, 1.582], [1.392, 3.184, 4.429], [5.505, 6.478, 8.655], [3.088, 7.595, 7.698], [7.687, 10.466, 7.013], [6.423, 3.213, 4.211], [3.658, 1.541, 3.84], [1.97, 5.246, 2.951], [1.188, 1.362, 2.38], [1.95, 7.598, 4.271], [5.758, 1.883, 2.1], [1.777, 5.125, 0.17], [2.59, 1.249, 10.599], [1.463, 1.071, 6.311], [5.219, 9.37, 6.781], [9.029, 2.531, 3.553], [2.941, 5.303, 8.713], [3.339, 7.205, 1.77], [2.303, 9.473, 6.325], [2.675, 9.892, 2.632], [1.993, 3.08, 8.097], [10.981, 9.985, 1.831], [0.217, 7.603, 6.357], [5.091, 4.226, 6.966], [8.253, 7.382, 2.546], [10.682, 10.882, 10.428], [10.803, 2.771, 10.512], [5.013, 10.981, 0.245], [5.398, 1.186, 7.271], [5.74, 2.936, 10.28], [8.206, 3.97, 9.012], [8.84, 7.203, 8.531], [4.085, 3.938, 4.591], [5.424, 5.656, 3.133], [0.512, 10.276, 4.326], [9.564, 5.467, 10.735], [8.89, 0.187, 4.629], [11.025, 5.349, 8.603], [4.328, 9.075, 9.45], [7.77, 1.331, 0.302], [2.932, 10.928, 8.475], [8.788, 8.434, 5.382], [10.6, 5.797, 4.203], [7.129, 10.64, 9.549], [4.519, 5.352, 0.377], [2.123, 9.601, 11.011], [9.455, 8.406, 0.022], [0.567, 7.889, 9.881], [6.933, 7.561, 10.896], [10.506, 10.599, 6.846], [4.988, 6.477, 5.798], [0.112, 4.382, 6.269], [2.224, 5.61, 6.22], [7.211, 9.827, 1.469], [10.073, 2.488, 8.058], [7.476, 5.577, 5.156], [8.01, 2.169, 6.174], [10.549, 4.063, 1.931]], "Ti": [[3.417, 10.724, 10.366], [1.153, 5.027, 4.66], [3.648, 9.385, 7.754], [0.124, 9.383, 0.068], [7.69, 1.672, 4.513], [1.918, 7.592, 6.11], [0.664, 5.388, 1.553], [5.624, 4.773, 5.237], [4.304, 5.911, 7.509], [10.03, 6.991, 9.907], [3.941, 5.458, 2.108], [10.003, 3.936, 9.39], [6.083, 10.936, 6.341]]}}, "structure_relaxed_by_dft": {"cubic_cell_side_angstrom": 11.056, "positions_angstrom": {"Al": [[1.168, 10.715, 2.8], [3.118, 8.249, 3.123], [6.812, 10.901, 0.161], [7.928, 8.281, 1.048], [2.32, 2.505, 3.083], [9.078, 10.094, 5.966], [1.412, 4.727, 7.688], [0.968, 10.485, 5.971], [6.548, 2.563, 0.71], [4.875, 2.842, 3.297]], "La": [[10.482, 8.143, 3.518], [9.447, 6.105, 6.518], [3.406, 2.337, 6.295], [10.042, 1.747, 1.337], [6.597, 7.7, 4.349], [4.85, 10.78, 2.64], [3.324, 3.443, 10.377], [6.854, 8.591, 8.765], [10.484, 2.165, 5.658], [2.883, 7.179, 10.391], [6.81, 5.321, 10.35], [8.433, 4.8, 2.955], [0.727, 1.088, 8.831], [7.435, 1.798, 8.53]], "O": [[6.237, 0.265, 4.553], [7.376, 4.02, 1.147], [4.722, 8.674, 3.68], [3.541, 3.414, 2.065], [0.227, 7.11, 1.579], [1.397, 3.182, 4.441], [5.48, 6.504, 8.638], [3.082, 7.59, 7.689], [7.686, 10.476, 7.023], [6.423, 3.218, 4.19], [3.657, 1.535, 3.838], [1.975, 5.218, 2.954], [1.17, 1.365, 2.408], [1.953, 7.554, 4.255], [5.763, 1.881, 2.097], [1.785, 5.1, 0.184], [2.564, 1.247, 10.571], [1.45, 1.07, 6.286], [5.248, 9.312, 6.75], [9.021, 2.529, 3.526], [2.924, 5.304, 8.705], [3.318, 7.187, 1.75], [2.346, 9.459, 6.274], [2.656, 9.87, 2.636], [1.988, 3.075, 8.089], [10.948, 9.972, 1.833], [0.223, 7.598, 6.329], [5.085, 4.223, 6.972], [8.246, 7.375, 2.548], [10.645, 10.839, 10.409], [10.784, 2.751, 10.476], [4.994, 10.963, 0.257], [5.349, 1.151, 7.22], [5.715, 2.919, 10.238], [8.178, 3.976, 8.952], [8.804, 7.163, 8.529], [4.089, 3.912, 4.6], [5.398, 5.638, 3.122], [0.498, 10.233, 4.334], [9.517, 5.43, 10.71], [8.935, 0.236, 4.675], [11.005, 5.335, 8.595], [4.347, 9.078, 9.429], [7.767, 1.355, 0.306], [2.895, 10.893, 8.457], [8.749, 8.436, 5.389], [10.563, 5.78, 4.188], [7.104, 10.651, 9.543], [4.522, 5.341, 0.354], [2.113, 9.569, 10.991], [9.428, 8.381, 0.019], [0.579, 7.84, 9.877], [6.897, 7.57, 10.891], [10.519, 10.542, 6.881], [4.952, 6.459, 5.778], [0.112, 4.395, 6.264], [2.233, 5.592, 6.221], [7.213, 9.835, 1.487], [10.045, 2.489, 8.021], [7.467, 5.569, 5.153], [7.955, 2.187, 6.146], [10.536, 4.044, 1.918]], "Ti": [[3.394, 10.7, 10.338], [1.142, 5.023, 4.666], [3.665, 9.368, 7.733], [0.126, 9.347, 0.078], [7.671, 1.676, 4.483], [1.929, 7.582, 6.093], [0.678, 5.372, 1.566], [5.611, 4.765, 5.237], [4.294, 5.899, 7.494], [10.015, 6.954, 9.899], [3.934, 5.444, 2.076], [9.976, 3.919, 9.355], [6.087, 10.891, 6.303]]}}, "run_times": ["melt and quench on the learned potential PET-MAD-S 1.6 (with VASP's single points, to correct its pressure), 6 runs (99 atoms): 4,095 to 9,598 s each on 4 vCPUs (AMD EPYC, Intel Xeon).", "r²SCAN+rVV10 relaxation in VASP, 6 runs (99 atoms): 431 to 2,386 s each on 16 vCPUs (AMD EPYC, Intel Xeon).", "r²SCAN response to a field in VASP, 4 runs (99 atoms): 2,278 to 3,212 s each on 16 vCPUs (AMD EPYC).", "r²SCAN+rVV10 force constants in VASP, 4 runs (99 atoms): 881 to 1,585 s each on 16 vCPUs (AMD EPYC).", "r²SCAN+rVV10 elastic constants in VASP, 6 runs (99 atoms): 1,432 to 3,209 s each on 16 vCPUs (AMD EPYC, Intel Xeon).", "HSE06 levels in VASP, 4 runs (99 atoms): 334 to 577 s each on 16 vCPUs (AMD EPYC).", "r²SCAN optical spectrum in VASP, 4 runs (99 atoms): 948 to 1,152 s each on 16 vCPUs (AMD EPYC, Intel Xeon)."]}